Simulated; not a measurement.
{"series": "Exchange of iPr-fmd in Y(iPr-fmd)3 with a co-reactant, in the gas", "what_changes": "the co-reactant", "about": "These values are gathered from the members' own records, and the series may have further members that aren't given here. A pair of members is compared in the methods that have both. The methods disagree on it if two put it in opposite orders, each by more than any stated margin, and it's otherwise too close to tell if one is within that margin. Signs are counted likewise. A percentage is null where the mean size is within the margin. Agreement between methods doesn't show that they're right.", "quantities": [{"quantity": "the reaction's enthalpy at 298 K, in kJ/mol", "methods_and_checks": ["Single points, in Gaussian bases, on PBE0-D3(BJ) structures, with shared vibrational and spin–orbit terms. CCSD(T) is in a triple-zeta basis, with MP2's correction to quadruple zeta. A member may never have been made. The check that follows covers only the members that are marked as within it. On 30 measured exchange enthalpies (nearly all the mean, per ligand, of replacing all of a centre's halides, methyls or hydrides with HF or water), ωB97M-V is off by a mean of 5 kJ/mol (11%), and passes the marks that were set beforehand."], "members": [{"member": "HF, which leaves F on the centre and gives H–iPr-fmd", "ωB97M-V": -16.6, "PBE0-D3(BJ)": -22.4, "r²SCAN-D4": -30.9, "ωB97M(2)": -16.2}, {"member": "NH3, which leaves NH2 on the centre and gives H–iPr-fmd", "ωB97M-V": 128.1, "PBE0-D3(BJ)": 120.8, "r²SCAN-D4": 117.9, "ωB97M(2)": 129.1}, {"member": "H2O, which leaves OH on the centre and gives H–iPr-fmd", "ωB97M-V": 46.5, "PBE0-D3(BJ)": 42.6, "r²SCAN-D4": 35.8, "ωB97M(2)": 46.5}], "agreement": {"margin": 4.0, "all methods": {"on_each_member's_sign": {"agree": 3, "disagree": 0}, "on_each_pair's_order": {"agree": 3, "disagree": 0}}, "PBE0-D3(BJ) against ωB97M-V": {"on_each_member's_sign": {"agree": 3, "disagree": 0}, "on_each_pair's_order": {"agree": 3, "disagree": 0}, "mean_difference": -5.67, "mean_absolute_difference_as_percent_of_the_mean_size": 8.9, "mean_absolute_difference_in_changes_between_members_as_percent_of_their_mean_size": 2.3}, "r²SCAN-D4 against ωB97M-V": {"on_each_member's_sign": {"agree": 3, "disagree": 0}, "on_each_pair's_order": {"agree": 3, "disagree": 0}, "mean_difference": -11.7, "mean_absolute_difference_as_percent_of_the_mean_size": 18.4, "mean_absolute_difference_in_changes_between_members_as_percent_of_their_mean_size": 2.8}, "ωB97M(2) against ωB97M-V": {"on_each_member's_sign": {"agree": 3, "disagree": 0}, "on_each_pair's_order": {"agree": 3, "disagree": 0}, "mean_difference": 0.467, "mean_absolute_difference_as_percent_of_the_mean_size": 0.7, "mean_absolute_difference_in_changes_between_members_as_percent_of_their_mean_size": 0.7}}}, {"quantity": "the saddle point's enthalpy over the separate reactants at 298 K, in kJ/mol", "methods_and_checks": ["Single points, in Gaussian bases, on PBE0-D3(BJ) structures, with shared vibrational and spin–orbit terms. CCSD(T) is in a triple-zeta basis, with MP2's correction to quadruple zeta. A member may never have been made. The check that follows covers only the members that are marked as within it. A check on 9 measured activation energies (of β-hydride elimination from alkyls of B, Al and Ga, and of the decay of SiH4, Si2H6 and GeH4) missed its marks, as only 5 gave a saddle in PBE0. With ωB97M-V added for such saddles, 9 of the same cases give one, and ωB97M-V is off by a mean of 10 kJ/mol (6.3%), and most on Si2H6, whose saddle lies under its products. Its changes between like molecules are 83% off, and too few are clear for a verdict. Any complex of the two reactants isn't calculated here. Where a Lewis acid meets a base such as NH3 or H2O, the barrier from their complex can be higher by 100 kJ/mol or more."], "members": [{"member": "NH3, which leaves NH2 on the centre and gives H–iPr-fmd", "note": "In enthalpy the saddle lies below the separate products, so parting those takes more than this barrier.", "ωB97M-V": 5.6, "PBE0-D3(BJ)": -3.9, "r²SCAN-D4": -8.0, "ωB97M(2)": 9.1}, {"member": "H2O, which leaves OH on the centre and gives H–iPr-fmd", "note": "PBE0-D3(BJ) gave no saddle here that could be followed down to both sides, so for this barrier the structures and vibrations of the saddle and the reactants are ωB97M-V's. The saddle lies below the separate reactants, which first bind to each other. In enthalpy the saddle lies below the separate products, so parting those takes more than this barrier.", "ωB97M-V": -41.8, "PBE0-D3(BJ)": -43.8, "r²SCAN-D4": -54.2, "ωB97M(2)": -38.0}], "agreement": {"margin": 4.0, "all methods": {"on_each_member's_sign": {"agree": 1, "disagree": 1}, "on_each_pair's_order": {"agree": 1, "disagree": 0}}, "PBE0-D3(BJ) against ωB97M-V": {"on_each_member's_sign": {"agree": 1, "disagree": 0, "too_close_to_tell": 1}, "on_each_pair's_order": {"agree": 1, "disagree": 0}, "mean_difference": -5.75, "mean_absolute_difference_as_percent_of_the_mean_size": 24.3, "mean_absolute_difference_in_changes_between_members_as_percent_of_their_mean_size": 15.8}, "r²SCAN-D4 against ωB97M-V": {"on_each_member's_sign": {"agree": 1, "disagree": 1}, "on_each_pair's_order": {"agree": 1, "disagree": 0}, "mean_difference": -13.0, "mean_absolute_difference_as_percent_of_the_mean_size": 54.9, "mean_absolute_difference_in_changes_between_members_as_percent_of_their_mean_size": 2.5}, "ωB97M(2) against ωB97M-V": {"on_each_member's_sign": {"agree": 2, "disagree": 0}, "on_each_pair's_order": {"agree": 1, "disagree": 0}, "mean_difference": 3.65, "mean_absolute_difference_as_percent_of_the_mean_size": 15.4, "mean_absolute_difference_in_changes_between_members_as_percent_of_their_mean_size": 0.6}}}]}